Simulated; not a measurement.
{"formula": "Rb2Te", "space_group": "P6_3/mmc", "property": "refractive index and optical absorption", "method": {"name": "r²SCAN+rVV10 by independent particles, moved to HSE06's gap, without excitons, local fields, phonons or spin–orbit coupling", "program": "dft", "known_error": "In our tests on 54 crystals with direct gaps over 1.2 eV, it missed the refractive index measured below the gap by 3% on average, while Abbe numbers were about a quarter too high, and absorption near the edge was often only half the measured."}, "notes": ["If p, d or f levels of Te form a band edge, spin–orbit coupling mixes them, which can shrink the spread between polarisations.", "The onsets share the error of HSE06's gap. In our tests on 150 semiconductors to which it gave 1 to 4 eV, HSE06 missed the measured gap by 0.3 eV on average, and was up to about 1 eV too narrow in ionic ones.", "The remaining notes are on the crystal's structure and ground state.", "A real form can lie above another if it is made at high pressure or temperature. DFT can also misrank two forms, as r²SCAN puts rutile above anatase, and hcp Co above bcc.", "The gap in r²SCAN+rVV10 is typically 20 to 30% too narrow, by our tests.", "With spin–orbit coupling a gap in r²SCAN+rVV10 is usually too narrow, so it needn't be nearer the real one than the gap without."], "caution": "Some of these results are doubtful; see the notes after them.", "structure": {"cell": {"a": 6.056, "c": 7.795}, "sites": [["Rb", "2a", 0, 0, 0], ["Rb", "2c", "1/3", "2/3", 0.25], ["Te", "2d", "1/3", "2/3", 0.75]], "relaxed_in": "r²SCAN+rVV10", "starting_structure": "a calculated one from the Materials Project"}, "values": {"refractive_index_at_long_wavelengths": 2.06, "electronic_permittivity": 4.23, "refractive_index_at_589_nm": 2.21, "refractive_index_at_589_nm_by_polarisation": {"across c": 2.23, "along c": 2.17}, "birefringence_at_long_wavelengths": 0.053, "birefringence_at_589_nm": 0.053, "abbe_number": null, "onset_of_direct_absorption_at_1_per_μm_eV": 2.8, "onset_above_band_gap_eV": 0.52, "onset_of_direct_absorption_at_10_per_μm_eV": 3.69, "direct_absorption_at_589_nm_per_μm": 0, "efficiency_of_an_ideal_solar_cell_0.5_μm_thick_by_direct_absorption_percent": 10.4}, "ground_state": {"method": "r²SCAN+rVV10", "program": "dft", "energy_above_hull_meV_per_atom": 10, "magnetic_order": "none"}, "notes_on_the_results": {"notes": ["Every transition is moved up by 0.24 eV, which makes the least direct gap 2.27 eV, as in HSE06. That is also its band gap.", "The transition across r²SCAN+rVV10's least direct gap, at Γ, is allowed: its Kane energy 2|p|²/m is 1.21 eV, as a mean over polarisations (0.00 across c and 3.6 along c).", "Direct absorption that is under 1 per μm, but can still matter in a thick piece, begins at the least direct gap of 2.27 eV.", "Some polarisation reaches 1 per μm at 2.32 eV, and at 2.85 eV all of them do, a spread of 0.53 eV. By axis, it is first reached at 2.85 eV across c and 2.32 eV along c.", "Up to 9 eV, the mean ε₂, smoothed, has peaks of 7.1 at 4.6 eV and 7.7 at 5.3 eV.", "The mean index rises by 0.1405 from 656 to 486 nm, for an Abbe number of 8.6, which doesn't count, since the crystal absorbs at or near those wavelengths.", "Sunlight (AM1.5G) offers 9.4 mA/cm² above the band gap of 2.27 eV, of which a film 500 nm thick on a mirror, with no reflection at its front, absorbs 5.8. With only the radiative loss of a perfect absorber with that gap, a film's efficiency would be 10.4%.", "Spin–orbit coupling, which is left out, narrows the least direct gap by 0.12 eV, and may move the onsets by as much.", "The remaining notes are on the crystal's structure and ground state.", "The crystal lies 10 meV per atom above another structure of this formula, one from the Materials Project in space group Pnma."]}, "run_times": {"this_property": ["HSE06 single point with band energies (6 atoms, 48 k-points, bands at 2 k-points): 14 s on 16 vCPUs (AMD EPYC).", "r²SCAN+rVV10 single point with independent-particle optics, 2 runs (6 atoms, 100 k-points): 9 s (1 k-point for the optics, 14 empty bands) and 89 s (42 empty bands) on 4 vCPUs (AMD EPYC).", "Together these used 10 vCPU-minutes."]}}